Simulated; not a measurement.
{"property": "XPS core-level shifts at a defect", "host": "monoclinic HfO₂", "formula": "HfO2", "space_group": "P2_1/c", "defect": "Pb on a site of Hf", "symbol": "Pb_Hf(0)", "charge": 0, "series": ["Core-level shifts of the host's atoms around a guest on a site of Hf in monoclinic HfO₂"], "method": "Every value is calculated by DFT, and not measured, in the plane-wave PAW program VASP 6.6.1. The cell has 144 sites, on a lattice from r²SCAN in our DFT code, with one mean-value k-point, a cutoff of 410 eV and the PAW files Hf_sv_GW, O and Pb_d. The start is the lowest state of this charge in an earlier search of many sites, shapes and spins, in r²SCAN and HSE06. Its relaxation is in the meta-GGA r²SCAN, as a closed shell. That state's bonds, charges and core levels are used to choose at most three atoms, within 5.5 Å of the defect. On that structure, r²SCAN, the screened hybrid HSE06 and the GGA PBEsol give each one's binding energy as the difference of two total energies (ΔSCF), without and with a whole core hole. Its electron leaves the cell, the valence electrons relax, and the atoms and the other core electrons are held. The hole has no spin, and there is no spin–orbit coupling. Such an energy holds a constant of the PAW file, so only its shift is given, from a reference in the same supercell. Our own code aligns each cell with the perfect one by its far atoms' core levels, and takes out the potential of a charged defect's images, as Kumagai and Oba's point charges (Phys. Rev. B 89, 195205) in the crystal's calculated static permittivity. Bader charges are from critic2, with the smooth valence density summed in the whole density's basins, so they can differ from all-electron ones. The warm-ups start from neutral atoms' density, which in a charged cell draws a harmless warning from VASP's mixer (BRMIX).", "definitions": "A positive shift is to a higher binding energy. It's that between two peaks of one sample, with one Fermi level, in the limit of few defects. A defect that moves the Fermi level also moves all the peaks together, which isn't counted. A charged defect's own potential is counted, with no screening by free carriers or by a nearby defect of the other sign. The initial-state part is from the Kohn–Sham core level in the ground state, and the screening part is the rest, which is negative where the electrons screen the hole better than at the reference. The final state is the one that an SCF with a closed shell reached, and there are no satellites, widths or intensities. Few atoms lie beside a dilute defect, so a shift doesn't show that its peak could be seen. A small v is a vacancy.", "lab_check": "This method missed its lab check, whose mark was a mean miss of 25%. On 36 shifts of a host's atom with one or two known bonds changed, r²SCAN's mean miss was 0.63 eV, or 56% of the measured shifts' mean size (59% in HSE06 and 52% in PBEsol). Of the 34 that were measured at 0.3 eV or more, it gave 33 the right sign and 1 almost no shift, but it gave the smaller shift of Si–H in silicon the wrong sign. All are lines of O, C, Si, Ge or As, so no metal's line was checked, and none was measured at a lone defect in a bulk crystal. They are of the same bond at a surface, at an interface or in a film, where its strain, screening and charge differ. Our shift was too large in 13 of the 14 where our defect was charged (mostly O–H), and too small in 15 of the 22 where it was neutral. On 6 shifts between two forms of a guest, mostly in heavily doped or implanted samples, r²SCAN's mean miss was 2.55 eV (89%), with every sign right. Most of that miss is from two shifts in SiO₂ between forms of opposite charge, which it made about 2.5 times too large.", "known_error": "In our tests in r²SCAN, a cell about twice as large moved 35 shifts at 16 charged defects by a mean 0.02 eV (1.5% of their mean size) and at most 0.08, and 12 shifts at 6 neutral ones by a mean 0.04 eV (6%) and at most 0.15, at a deep defect in silicon. A cutoff of 600 eV with harder PAW files for the light elements moved 20 shifts by a mean 0.01 eV (0.7%). Like atoms' core levels in the perfect cells differ by up to 0.04 eV, and mostly by under 0.01, so a shift of under 0.1 eV means little. Searching 47 defects again, with three times the random moves, found a state that was over 0.1 eV lower at 5 of their 154 stable charges (3%), all in oxides.", "notes": ["Pb's own line isn't given, as this defect is the reference for Pb's other forms in this crystal.", "In our tests on a few gas molecules, this PAW file for Hf, with its frozen core, made Hf 4f shifts from the HfO₂ molecule's line about 0.3 eV (19%) larger than all-electron ΔSCF's in PySCF."], "lines": [{"line": "O 1s", "atom": "O4", "which": "the O whose bonds the defect changes most, or one of several such, which is on or near a site of its own, 2.2 Å from the nearest part of the defect", "neighbours_in_r²SCAN": "3 Hf at 2.17 to 2.23 Å and 1 Pb at 2.18 Å", "Bader_charge_in_r²SCAN_e": -1.27, "against": "the line of O on the same kind of site in the perfect crystal", "shift_eV": {"r²SCAN": 0.01, "HSE06": 0.04, "PBEsol": -0.01}, "shift_from_the_mean_line_of_all_its_sites_eV": {"r²SCAN": 0.25, "HSE06": 0.3, "PBEsol": 0.23}, "agreement_between_methods": "The three methods agree that it's within 0.1 eV of zero. They span 0.05 eV.", "parts_in_r²SCAN_eV": {"initial_state": 0.32, "screening": -0.31}, "alignment_and_images_included_in_r²SCAN_eV": 0.03, "reference_sites_in_r²SCAN": [{"is_this_atom's": true, "share": 0.5, "neighbours": "4 Hf at 2.14 to 2.25 Å", "Bader_charge_e": -1.35, "shift_from_the_mean_eV": 0.24}, {"share": 0.5, "neighbours": "3 Hf at 2.04 to 2.14 Å", "Bader_charge_e": -1.29, "shift_from_the_mean_eV": -0.24}]}, {"line": "Hf 4f", "atom": "Hf12", "which": "of the Hf at and around the defect, the one with the largest initial-state shift, which is on or near a site of its own, 3.5 Å from the nearest part of the defect", "neighbours_in_r²SCAN": "7 O at 2.04 to 2.25 Å", "Bader_charge_in_r²SCAN_e": 2.65, "against": "the line of Hf in the perfect crystal", "shift_eV": {"r²SCAN": -0.08, "HSE06": -0.08, "PBEsol": -0.08}, "agreement_between_methods": "The three methods agree that it's within 0.1 eV of zero. They span 0.00 eV.", "parts_in_r²SCAN_eV": {"initial_state": -0.08, "screening": 0.0}, "alignment_and_images_included_in_r²SCAN_eV": 0.03, "reference_sites_in_r²SCAN": [{"neighbours": "7 O at 2.04 to 2.25 Å", "Bader_charge_e": 2.65}]}], "structure_in_r²SCAN": {"shape": "One Pb lies on a 7-fold site of Hf, with 7 O at 2.11 to 2.36 Å.", "largest_force_eV_per_Å": 0.04, "triplet_above_the_closed_shell_at_this_structure_and_k_point_eV": 3.18, "nearest_and_most_shifted_atoms": {"columns": "atom, x, y and z (Å from the defect's middle), Bader charge (e), and initial-state shift (eV; Hf 4f and O 1s) from its own site in the perfect crystal, or for one of the defect's own atoms from its reference", "rows": ["Pb1 0.000 0.000 0.000 +2.20 –", "O2 1.797 1.062 0.300 -1.22 +0.26", "O3 1.153 -1.608 -0.752 -1.23 +0.17", "O4 -0.709 1.458 -1.450 -1.27 +0.32", "O5 0.754 -0.703 1.960 -1.25 +0.06", "O6 -1.630 -1.168 0.997 -1.30 +0.08", "O7 -1.142 1.563 1.214 -1.30 +0.13", "O8 -1.199 -1.117 -1.703 -1.31 -0.06", "Hf9 2.478 0.401 2.201 +2.65 -0.05", "Hf10 -2.267 2.569 -0.436 +2.65 -0.01", "Hf11 -0.459 -2.205 2.620 +2.65 -0.02", "Hf12 0.406 -2.204 -2.639 +2.65 -0.08", "Hf13 -2.240 -2.631 -0.446 +2.65 -0.02", "Hf14 -2.687 0.398 2.185 +2.65 -0.02", "Hf15 -1.822 0.390 -3.067 +2.65 -0.05", "O16 -3.426 1.051 0.283 -1.29 -0.02"]}, "primitive_cell_Å": ["5.1136 0.0000 -0.0068", "0.0000 5.1816 0.0000", "-0.8647 0.0000 5.2237"], "supercell_matrix": [[-1, 2, -1], [1, 2, 1], [2, -1, -1]], "nearest_image_Å": 12.4}, "run_times": ["r²SCAN relaxation in VASP, with core levels and a triplet's single point (144 atoms): 1,213 s on 16 vCPUs (AMD EPYC).", "r²SCAN relaxation of the perfect cell in VASP, with core levels and Bader charges (144 atoms): 341 s on 16 vCPUs (AMD EPYC).", "r²SCAN single point in VASP, and its Bader charges in critic2, 2 runs (144 atoms): 264 to 274 s each on 16 vCPUs (AMD EPYC).", "r²SCAN single points without a core hole and with each, in VASP, from a semilocal warm-up, 3 runs (144 atoms): 580 to 891 s each on 16 vCPUs (AMD EPYC).", "HSE06 single point without a core hole, in VASP, from a semilocal warm-up, 2 runs (144 atoms): 1,096 to 1,725 s each on 16 vCPUs (AMD EPYC, Intel Xeon).", "HSE06 single point with a core hole, in VASP, from a semilocal warm-up, 5 runs (144 atoms): 1,254 to 2,068 s each on 16 vCPUs (AMD EPYC, Intel Xeon).", "PBEsol single points without a core hole and with each, in VASP, from a semilocal warm-up, 3 runs (144 atoms): 370 to 551 s each on 16 vCPUs (AMD EPYC, Intel Xeon).", "PBEsol single point without a core hole, in VASP, from a semilocal warm-up (144 atoms): 222 s on 16 vCPUs (AMD EPYC)."]}